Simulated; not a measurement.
{"property": "capture of carriers at a defect's level", "host": "orthorhombic Si₂N₂O", "formula": "Si2N2O", "space_group": "Cmc2_1", "defect": "a vacancy of N", "symbol": "v_N", "level": "(+3/+2)", "series": ["Capture at the levels of v_N in orthorhombic Si₂N₂O", "Capture at the (+3/+2) level of v_N in orthorhombic Si₂N₂O, alone and with a neighbouring defect", "Capture at the (+3/+2) level of defects on a site of N in orthorhombic Si₂N₂O", "Capture at the (+3/+2) level of a vacancy on an anion's site, in several hosts"], "method": "Every value is calculated by DFT, and not measured, in our plane-wave PAW DFT code. Each is under its method's name: the screened hybrid HSE06; DD-r²SCAN, which is r²SCAN with a share of 1/ε∞ = 0.311 of unscreened exact exchange; the middle-range hybrid HISS; or plain r²SCAN, whose gap is too narrow. The cell has 160 sites, on r²SCAN's lattice, with one mean-value k-point and smooth cutoffs centred on 510 eV (HSE06 and HISS) and 540 eV (DD-r²SCAN and r²SCAN). Each charge's start came from a search of many sites, shapes and spins in r²SCAN and HSE06, on an earlier build. HSE06 relaxed those starts. To find two states that a downhill path joins, one charge's structure is then given the other charge and relaxed. Each method relaxed both states at those spins, and followed each along the line through the minima, with closed shells kept unpolarised. Lower electronic states were searched for at both minima's structures, and not at the other points. The points take a looser SCF tolerance than the default, which moved a test's energy by under 0.2 meV. Where the carrier leaves its orbital on the defect, the difference of the two curves is extended as a straight line. Levels have Kumagai and Oba's correction (Phys. Rev. B 89, 195205), and count from that method's own band edges. The ions beyond the cell are added, as a second vibration that a point charge displaces, to the relaxation energies, Huang–Rhys factors, light, barriers and cross-sections. Cross-sections follow Alkauskas, Yan and Van de Walle (Phys. Rev. B 90, 075202), on each method's anharmonic curves. All take HSE06's electron–phonon coupling with the bands within 26 meV of the edge, uncorrected for the cell's charge, and a point charge's Sommerfeld factor at HSE06's harmonic mean mass. That analysis is by our own code. There is no spin–orbit coupling, dispersion term, vibrational entropy or narrowing of the gap by vibrations.", "lab_check": {"result": "This kind missed most of the marks that were set before it was compared with measurements. Only its levels passed. The figures are HSE06's, mostly for Si, Ge and GaN, and no gate oxide or silicon nitride was checked.", "levels": "Passed in HSE06 and DD-r²SCAN, and missed in the other two. 55 of 57 were found, and missed by 0.13 eV on average (10% of the gap), and by up to 0.67. DD-r²SCAN's missed by 0.13, HISS's by 0.18 and r²SCAN's by 0.28. Differences within a host missed by 0.14 eV, which is 90% of their mean size, though those over 0.2 eV had the right sign in 93% of pairs. The only three in oxides (Ga₂O₃ and ZnO) were all about 0.4 eV too shallow (34 to 71% of their depth). HSE06's gaps of GaN and AlN are 8% too narrow, and the other hybrids' 5 to 16% too wide. Oxides' gaps may be further off.", "relaxation_energies": "Missed. 20 were too large by 0.17 eV on average (53% of the measured mean), as an offset and not a factor, and the other hybrids' were larger still. In GaN about 0.07 eV of that comes from how the measured ones are defined. Changes within a host were good to 28%, and those over 0.1 eV had the right sign in 96% of pairs. Ten phonon energies were 37% too low, largely as they leave out the ions beyond the cell.", "light": "Missed. All 16 energies were too low, by 0.45 eV on average (17%; DD-r²SCAN's missed by 12% and HISS's by 11%) and by up to 1.3 in ZnO, though changes over 0.2 eV within a host all had the right sign. Ten widths in GaN were within 11% on average, but their order was unreliable.", "cross_sections": "Missed badly. 30 of 44 got a value. The 16 that release under three times their relaxation energy were off by a median factor of 10, and by up to 10⁵. The other 14 were off by a median factor of about 6,000, and by up to 10¹⁰ or more, nearly all too low, as were all 7 at attractive centres.", "barriers": "Missed. The cross-sections' own had a value for only 11, which missed by 0.02 eV on average, or as much as their size. Of the 16 classical barriers on the curves, 8 were under 0.1 eV, and the rest were 0.12 to 2.3 eV. So a high barrier or a small cross-section here doesn't show that the real capture is slow."}, "known_error": "A random sample, of 69 levels of 25 defects, was repeated in HSE06 in a cell about twice as large, at one k-point. In gaps over 2 eV the levels moved by 0.3% of the gap on average, the relaxation energies by 1.5% of their mean and the barriers by 5% of theirs. In narrower gaps those were 1.3%, 7% and 27%, the last mostly in a few cases. Cross-sections typically moved under twofold, but at worst by over 10⁵ (in Ge). By the later, fuller set of those repeats, about one in nine distances between the minima, and one in seven Huang–Rhys factors, moved by 10% or more. Searching 26 crossings in all coordinates changed their barriers by about 20% of their mean, and lowered 5 by over 0.1 eV. In a small cell, VASP's HSE06 repeated 172 sums of the two relaxation energies to 0.3% of their mean in the wider gaps, and to 0.5% in the narrower. In one more it ended in another electronic state, and was 55% higher. A barrier that rests on an extended curve is rough. Searching 61 defects again, with three times the random moves, found a lower state at 7 of their 183 stable charges (4%).", "definitions": "Q is the mass-weighted distance along the straight line from the higher charge's minimum (x = 0) to the lower's (x = 1). A charge's relaxation energy is its energy at the other's structure above its own minimum. Its phonon energy is from the cell's curvature along Q about that minimum, and its Huang–Rhys factor counts the phonons in its relaxation. A barrier on the curves is the least classical energy at which the two states meet, with the carrier at its band's edge. Tunnelling or a crossing off the line can make a real activation energy far lower, and a repulsive centre's field adds to it. Marcus's is (released − λ)²/4λ, for the mean relaxation energy λ, where the two are within twofold. A capture is inverted if it releases more than the final charge's relaxation energy. Light's energies are vertical ones, between the level and that band's edge. They're given where they lie in the gap and both charges keep the carrier on the defect, and don't show that it glows. A width is at half height, for a Gaussian. It takes one vibration along the line for all those in the cell, and so is narrower than they would give wherever soft and stiff ones both take part. A cross-section is for direct capture by many phonons alone, into one final structure, and is the coefficient over √(3kT/m), with the density-of-states mass. It leaves out capture through excited or hydrogen-like states, other vibrations, Auger capture and light, so a real one can be far larger. The carrier is taken to be in its band, though many oxides trap holes by themselves. A host's atom between the sites, with an empty site beside it, has sometimes just swung aside by about 1 Å, with its bonds whole. A small v is a vacancy.", "notes_with_values_in_HSE06_unless_they_name_another_method": ["Some of these results are doubtful; see the notes after them."], "band_gap_eV": {"HSE06": 6.6, "DD-r²SCAN": 8.05, "HISS": 7.43, "r²SCAN": 5.63}, "level_above_valence_band_eV": {"HSE06": 0.88, "DD-r²SCAN": 1.6, "HISS": 1.35, "r²SCAN": 0.04}, "distance_between_the_minima_u½Å": {"HSE06": 5.93, "DD-r²SCAN": 5.74, "HISS": 5.77, "r²SCAN": 5.85}, "longest_move_of_an_atom_Å": {"HSE06": 0.83, "DD-r²SCAN": 0.81, "HISS": 0.81, "r²SCAN": 0.83}, "part_of_each_relaxation_energy_from_ions_beyond_the_cell_eV": 0.24, "states": [{"charge": 3, "net_spin_μB": 0, "structure_in_HSE06": "A 3-fold site of N is empty. Of the host's other atoms, these have drawn together: Si–Si from 2.94 to 2.44 Å, Si–Si from 3.04 to 2.55 Å, Si–N from 3.23 to 2.02 Å and Si–O from 3.34 to 1.90 Å.", "relaxation_is_a_rough_one_from_an_extended_curve_in": "r²SCAN", "relaxation_energy_eV": {"HSE06": 2.08, "DD-r²SCAN": 2.21, "HISS": 2.29, "r²SCAN": 1.69}, "phonon_energy_meV": {"HSE06": 41, "DD-r²SCAN": 42, "HISS": 42, "r²SCAN": 39}, "Huang_Rhys_factor": {"HSE06": 47.0, "DD-r²SCAN": 49.0, "HISS": 51.0, "r²SCAN": 39.0}}, {"charge": 2, "net_spin_μB": 1, "structure_in_HSE06": "A 3-fold site of N is empty. Of the host's other atoms, these have drawn together: Si–Si from 3.04 to 2.55 Å and Si–N from 3.23 to 2.03 Å.", "relaxation_energy_eV": {"HSE06": 2.88, "DD-r²SCAN": 2.89, "HISS": 2.87, "r²SCAN": 2.88}, "phonon_energy_meV": {"HSE06": 36, "DD-r²SCAN": 38, "HISS": 38, "r²SCAN": 34}, "Huang_Rhys_factor": {"HSE06": 75.0, "DD-r²SCAN": 72.0, "HISS": 72.0, "r²SCAN": 79.0}}], "electron_capture": {"reaction": "v_N(+3) + e⁻ → v_N(+2)", "centre": "attractive", "energy_released_eV": {"HSE06": 5.72, "DD-r²SCAN": 6.45, "HISS": 6.08, "r²SCAN": 5.59}, "barrier_on_the_curves_eV": {"HSE06": "not found, as too few points count", "DD-r²SCAN": "not found, as too few points count", "HISS": "not found, as too few points count", "r²SCAN": "not found, as too few points count"}, "Marcus's_barrier_eV": {"HSE06": 1.06, "DD-r²SCAN": 1.49, "HISS": 1.19, "r²SCAN": 1.19}, "emitted_light_eV": {"HSE06": 2.84, "DD-r²SCAN": 3.56, "HISS": 3.21, "r²SCAN": 2.7}, "its_width_at_0_K_eV": {"HSE06": 0.52, "DD-r²SCAN": 0.53, "HISS": 0.53, "r²SCAN": 0.53}, "no_cross_section": "The curves give none."}, "hole_capture": {"reaction": "v_N(+2) + h⁺ → v_N(+3)", "centre": "repulsive", "energy_released_eV": {"HSE06": 0.88, "DD-r²SCAN": 1.6, "HISS": 1.35, "r²SCAN": 0.04}, "barrier_on_the_curves_eV": {"DD-r²SCAN": 0.07}, "Marcus's_barrier_eV": {"HSE06": 0.26, "DD-r²SCAN": 0.09, "HISS": 0.15, "r²SCAN": 0.55}, "absorbed_light_that_frees_the_carrier_eV": {"HSE06": 3.76, "DD-r²SCAN": 4.49, "HISS": 4.22, "r²SCAN": 2.92}, "doubts_on_the_cross_section": "A point charge overstates the repulsion of so heavy or weakly screened a carrier.", "direct_multiphonon_cross_section_at_300_K_cm²": {"HSE06": "under 1e-24", "DD-r²SCAN": "under 1e-24", "HISS": "under 1e-24", "r²SCAN": "under 1e-24"}, "in_HSE06": {"coupling_eV_per_u½Å": 0.0054, "coupling_taken_at": "v_N(+3)", "Sommerfeld_factor_at_300_K": 2.9e-12}}, "agreement_between_methods": {"the_level_lies": {"in the gap's lower half": "HSE06, DD-r²SCAN, HISS and r²SCAN"}, "the_electron's_capture_is": {"inverted": "HSE06, DD-r²SCAN, HISS and r²SCAN"}, "the_hole's_capture_is": {"not inverted": "HSE06, DD-r²SCAN, HISS and r²SCAN"}, "range_of_λ_among_the_hybrids_as_percent_of_its_mean": 4}, "atoms_in_HSE06": {"orbital_that_takes_the_carrier": "By Löwdin's projections at x = 0.43 and one k-point, which can make like atoms differ, it has 51% on Si1 (mostly p), 13% on Si3 (mostly p), 6% on O1 (mostly p) and 6% on N2 (mostly p), and 1% on the half of the atoms that is furthest from the defect.", "bonds_and_near_distances_that_change_most_Å_from_+3_to_+2": ["Si3–O2 1.902 → 3.161", "Si1–Si3 4.263 → 3.092", "Si2–Si3 4.693 → 4.057", "Si4–Si3 2.437 → 2.866", "Si1–Si2 4.224 → 3.917", "Si5–O2 1.779 → 1.629", "Si4–O2 1.763 → 1.618", "Si4–N4 1.666 → 1.708", "N1–Si1 1.660 → 1.700"], "shortest_distances_between_a_vacancy's_neighbours_Å": ["Si–Si 4.26 → 3.09 (2.96 in the perfect crystal)", "Si–Si 4.22 → 3.92 (2.94 in the perfect crystal)", "Si–Si 4.69 → 4.06 (3.04 in the perfect crystal)"], "columns": "atom | place at x = 0, in Å from the defect's middle | move to x = 1, in Å | moments at x = 0 and 1, in μB | Bader charges likewise", "nearest_atoms": ["Si1 | -0.47 0.19 2.16 | 0.15 0.00 -0.41 | 0.00 0.33 | 3.16 2.73", "O1 | -1.94 0.53 1.74 | 0.05 -0.04 -0.03 | 0.00 0.05 | -1.67 -1.68", "Si2 | -0.52 -2.35 -1.21 | 0.01 0.00 0.00 | 0.00 0.02 | 3.19 3.19", "Si3 | 1.52 1.87 -1.21 | -0.51 -0.50 0.44 | 0.00 0.26 | 3.22 2.82", "N1 | -0.04 -1.38 2.46 | 0.07 0.05 -0.06 | 0.00 0.03 | -2.39 -2.38", "N2 | 0.61 1.40 2.44 | -0.02 0.02 0.02 | 0.00 0.05 | -2.38 -2.38", "N3 | 0.68 2.82 -0.08 | -0.14 -0.05 0.12 | 0.00 0.08 | -2.37 -2.35", "Si4 | 0.79 2.93 -3.27 | 0.13 -0.01 0.09 | 0.00 0.00 | 3.20 3.23", "O2 | 2.39 2.93 -2.53 | 0.10 0.26 -0.37 | 0.00 0.00 | -1.70 -1.69", "N4 | 0.60 2.80 -4.92 | -0.06 -0.05 0.09 | 0.00 0.00 | -2.38 -2.38", "Si5 | 4.08 2.85 -3.09 | -0.01 0.04 -0.08 | 0.00 0.00 | 3.21 3.24"]}, "curves_in_HSE06": {"columns": "x | Q in u½Å | the cell's energy in eV above its own minimum, of v_N(+3) | of v_N(+2). Brackets mark a point that the curve leaves out, as one charge's electrons are changing their state there or before it, and a dash one that wasn't obtained.", "points": ["-0.39 | -2.33 | 2.697 | –", "-0.32 | -1.92 | 1.467 | (4.829)", "-0.24 | -1.42 | 0.613 | 3.893", "-0.21 | -1.23 | 0.422 | 3.648", "0.00 | 0.00 | 0.000 | 2.636", "0.14 | 0.85 | 0.079 | 2.188", "0.29 | 1.69 | 0.236 | 1.751", "0.43 | 2.54 | 0.423 | 1.286", "0.57 | 3.39 | 0.652 | 0.818", "0.71 | 4.23 | 0.957 | 0.403", "0.86 | 5.08 | 1.360 | 0.109", "1.00 | 5.93 | 1.841 | 0.000", "1.16 | 6.90 | (2.379) | 0.158", "1.32 | 7.83 | (2.814) | 0.581", "1.51 | 8.97 | – | 1.312", "1.78 | 10.54 | – | 3.109"]}, "host_crystal": {"primitive_cell_Å": ["0.0000 0.0000 4.8559", "4.4423 2.7505 0.0000", "-4.4423 2.7505 0.0000"], "supercell_matrix": [[-2, 2, 1], [-2, -2, -1], [0, -2, 1]], "nearest_image_Å": 13.5, "means_over_directions_in_r²SCAN": {"optical_permittivity": 3.21, "static_permittivity": 5.98, "mean_longitudinal_optical_phonon_meV": 130}, "masses_of_one_band_and_valley_in_HSE06": {"electron": {"density_of_states": 0.46, "harmonic_mean": 0.46}, "hole": {"density_of_states": 2.3, "harmonic_mean": 2.3}}}, "notes_on_the_results": {"notes_with_values_in_HSE06_unless_they_name_another_method": ["The search for starts, in HSE06 or r²SCAN, met a state well under its own lowest v_N(+3), at this charge or another, in which the host had rearranged further or another defect had formed. That state wasn't taken as a start.", "v_N(+2) is never the lowest charge (a negative U), by at least 0.46 eV: +3 and +1 are equal at 0.41 eV from the valence band's edge.", "In HSE06, DD-r²SCAN, HISS and r²SCAN an atom moves by over 0.6 Å, so one straight vibration describes the change only roughly."]}, "run_times": ["HSE06 relaxation and search for lower electronic states in our DFT code, 3 runs (159 atoms): 16 to 26 s each on one H100.", "HSE06 in our DFT code: both charges' relaxations, the points of both curves, and the searches for lower electronic states (159 atoms): 159 s on one H100.", "HSE06 relaxation of the perfect supercell, and band edges in the primitive cell, in our DFT code (160 atoms): 15 s on one H200.", "HSE06 electron–phonon couplings with the band edges in our DFT code (159 atoms): 114 s on one H100.", "DD-r²SCAN in our DFT code: both charges' relaxations, the points of both curves, and the searches for lower electronic states (159 atoms): 211 s on one H100.", "DD-r²SCAN relaxation of the perfect supercell, and band edges in the primitive cell, in our DFT code (160 atoms): 26 s on one H200.", "HISS in our DFT code: both charges' relaxations, the points of both curves, and the searches for lower electronic states (159 atoms): 190 s on one H100.", "HISS relaxation of the perfect supercell, and band edges in the primitive cell, in our DFT code (160 atoms): 36 s on one H200.", "r²SCAN in our DFT code: both charges' relaxations, the points of both curves, and the searches for lower electronic states (159 atoms): 942 s on 32 vCPUs (AMD EPYC 9755).", "r²SCAN relaxation of the perfect supercell, and band edges in the primitive cell, in our DFT code (160 atoms): 18 s on 32 vCPUs (AMD EPYC)."]}